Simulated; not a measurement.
{"formula": "Ba2InSn2", "space_group": "C2/m", "property": "electric field gradients and quadrupole couplings", "method": {"name": "r²SCAN", "program": "dft", "known_error": "In our tests on 74 crystals, 83 quadrupole couplings of various elements lay typically 10% from the measured ones, and within 25% four times in five, though small ones can be far off."}, "notes": ["The gradients are for atoms at rest. Vzz is the tensor's principal value of largest size. A coupling is the size of eQVzz/h, for the isotope's tabulated quadrupole moment Q (Stone, IAEA, INDC(NDS)-0833, 2021). A site's number counts its element's sites in the structure's order.", "Spin–orbit coupling is left out, which can move the gradients at and beside In and Sn. In our tests it moved some heavy elements' by next to nothing, and Bi's in Bi₂Se₃ by over half.", "At Ba1, Ba2, Sn1 and Sn2, a coarser mesh of k-points may change the gradient by up to a quarter, or by 0.04 × 10²¹ V/m² where it is small."], "caution": "Some of these results are doubtful; see the notes after them.", "values": {"sites": {"Ba1": {"Vzz_1e21_V_per_m2": 6.36, "asymmetry": 0.92, "isotope": "137Ba", "quadrupole_coupling_size_MHz": 36.3, "highest_NQR_line_MHz": 20.5}, "Ba2": {"Vzz_1e21_V_per_m2": -4.95, "asymmetry": 0.36, "isotope": "137Ba", "quadrupole_coupling_size_MHz": 28.2, "highest_NQR_line_MHz": 14.4}, "In": {"Vzz_1e21_V_per_m2": 2.21, "asymmetry": 0.58, "Vzz_axis": "at 80° to its shortest bond (to Sn)", "isotope": "115In", "quadrupole_coupling_size_MHz": 41.2, "highest_NQR_line_MHz": 6.69}, "Sn1": {"Vzz_1e21_V_per_m2": -6.74, "asymmetry": 0.83}, "Sn2": {"Vzz_1e21_V_per_m2": -20.9, "asymmetry": 0.49}}}, "structure": {"cell": {"a": 13.126, "b": 5.087, "c": 12.117, "beta": 117.13}, "sites": [["Ba", "4i", 0.0015, 0, 0.1657], ["Ba", "4i", 0.1801, 0, 0.6069], ["In", "4i", 0.3029, 0, 0.1523], ["Sn", "4i", 0.3377, 0, 0.9252], ["Sn", "4i", 0.4737, 0, 0.6095]], "relaxed_in": "r²SCAN", "starting_structure": "a calculated one from the Alexandria database"}, "ground_state": {"method": "r²SCAN", "program": "dft", "energy_above_hull_meV_per_atom": 34, "magnetic_order": "none"}, "notes_on_the_results": {"notes": ["By Löwdin's projections, In's p orbital along the axis of Vzz holds 0.66 electrons, and the two across it 0.69 each on average. These counts move charge from anions to cations, so they compare only between sites with like neighbours, and to about 0.03 electron. In our tests an imbalance of under 0.2 electron followed the gradient poorly.", "Where the asymmetry is near 1, Vzz's sign and axis say little."]}, "run_times": {"this_property": ["r²SCAN single point with electric field gradients, 2 runs (10 atoms): 23 s (540 k-points) and 34 s (1,200 k-points) on 16 vCPUs (AMD EPYC).", "r²SCAN single point (10 atoms, 288 k-points): 20 s on 16 vCPUs (AMD EPYC).", "Together these used 21 vCPU-minutes."]}}